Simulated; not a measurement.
{"formula": "NaFeTc2O8", "space_group": "C2/m", "property": "band gap", "method": {"name": "HSE06, without phonons or spin–orbit coupling", "program": "dft", "known_error": "In our tests HSE06 and r²SCAN disagreed on which magnets are half-metals, as on Co₂MnSi and Co₂FeSi, and we have no test of one spin's gap against measurement."}, "notes": ["HSE06 exaggerates a metal's splitting of the spins, and can make a half-metal of one that really has no such gap, or no moments.", "The calculation keeps the crystal's symmetry, so it could miss a gap that needs orbitals or charges to order, or atoms to pair.", "Spin–orbit coupling, which is left out, can open a gap in a partly filled 4d or 5d shell.", "An atomic sphere holds only a third to three quarters of a 4d or 5d ion's spin.", "The remaining notes are on the crystal's structure and ground state.", "r²SCAN+U can choose the wrong magnetic order, or give one to a crystal that really has none.", "With a U, an order of the d orbitals can distort a crystal far more than it really does."], "caution": "The crystal's structure or ground state is in some doubt; see the notes after the results.", "structure": {"cell": {"a": 9.888, "b": 5.713, "c": 6.287, "beta": 90.2}, "sites": [["Na", "2a", 0, 0, 0], ["Fe", "2c", 0, 0, 0.5], ["Tc", "4i", 0.333, 0, 0.7851], ["O", "4i", 0.1621, 0, 0.7133], ["O", "4i", 0.3435, 0, 0.0566], ["O", "8j", 0.0874, 0.2477, 0.3101]], "relaxed_in": "r²SCAN+U (U = 2.5 eV on Fe)", "starting_structure": "a calculated one from the Alexandria database"}, "values": {"band_gap_eV": 0.0, "gap_of_one_spin_eV": 3.84, "sizes_of_the_largest_moments_within_atomic_spheres_μB": {"Fe": 3.48, "Tc": 0.2}}, "ground_state": {"method": "r²SCAN+U", "program": "dft", "energy_above_hull_meV_per_atom": 108, "band_gap_eV": 0.0, "magnetic_order": "ferromagnetic"}, "notes_on_the_results": {"notes": ["It is a half-metal in HSE06: the majority spin has a gap of 3.84 eV, with the Fermi level about 3.0 eV above the gap's lower edge.", "In r²SCAN+U it is a half-metal too.", "The remaining notes are on the crystal's structure and ground state.", "The crystal's relaxation began in space group P-3m1 with 12 atoms in the primitive cell, and didn't keep that symmetry.", "The ground state's Fermi level lies about 0.4 eV above a gap of about 0.5 eV, with 1 electron between them for every 12 atoms.", "The crystal comes out as a metal with its U, which suits insulators: a U favours moments, and an order of charges or orbitals that would open a gap can be missed."]}, "run_times": {"this_property": ["HSE06 single point with band energies, 2 runs (12 atoms, 90 k-points, bands at 11 k-points, spin-polarised): 2.1 to 3.4 min each on 16 vCPUs (Intel Xeon).", "PBEsol+U single point, 2 runs (12 atoms, 18 k-points, spin-polarised): 10 to 11 s each on 4 vCPUs (Intel Xeon).", "PBEsol+U search for the lowest filling of the orbitals (12 atoms, 18 k-points, spin-polarised, light settings): 3.5 min on 4 vCPUs (Intel Xeon).", "Together these used 1.7 vCPU-hours."]}}